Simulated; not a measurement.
{"material": "amorphous SiO₂/largely crystalline HfO₂ with an oxide layer of 75% P and 25% Y", "family": "dipole layers between amorphous silica and largely crystalline hafnia", "design": {"dopant": "P", "codopant": "Y", "share": 25}, "added_cations_1e14_per_cm2": {"P": 5.44, "Y": 1.81}, "method": "Learned potentials made this structure. NEP89 quenched the two films, and PET-MAD relaxed them, and then, with every mass set to 25 u, melted the middle of the stack at 5000 K, held it at 3200 K for 4.5 ps, cooled it to 1400 K in 9 ps and then to 100 K, and relaxed it. r²SCAN at 500 eV (PAW, Γ point, dipole correction) then relaxed it for up to 12 steps, towards 0.12 eV/Å. Atoms tagged 0 stayed where the potentials put them, and those tagged 2 moved as one body. The undoped stacks' and crystalline oxides' values were calculated beforehand in the DFT code, with the same PAW files. A threshold shift is the vacuum step of a blank, which is the same stack with a layer of HfO₂, less this stack's. Each film's order is measured by the strongest Bragg peak of its outermost 12 cations, which is 1 in a perfect crystal. With only that many atoms, even a glass has a sizeable peak by chance. They are mostly atoms that are held during the melt, so either film can be less ordered nearer the layer. A cell counts only if a chain of bonds to oxygen joins the silica to the hafnia. By our own rule, a bond is within 1.25 times the sum of two covalent radii, or 3.1 Å for Ag, Cd, Hg, Tl, Pb, Bi and Po. This test wasn't applied to the blank's cells, or to those of the check against measurements. In trials with P alone, no chain of bonds joined the silica to the hafnia in 3 of 16 cells. The shift of such a cell is that of two separate faces with the oxide between them, and not of a bonded gate stack.", "check_against_measurements": "This method missed its check: for six elements, differences between mean shifts were 0.32 V off, where 0.25 was allowed and predicting no change gives 0.44. That supports a large change's direction, and not its size. The other quantities are unchecked. No measured shift was compared for P. Measured with Y alone, in other stacks: −0.14 V for 0.1 nm of its oxide, and −0.22 V for 0.7 nm (Zheng et al., IEEE Transactions on Electron Devices, 2022).", "limits": "There is no silicon channel, gate metal or fixed charge, and the layer was put at the interface by hand. The potentials have no explicit long-range electrostatics. PET-MAD's energies favour large dipoles more than r²SCAN's do, so it probably exaggerates differences between layers. The slab's free faces can set its gap. The melt's height is fixed by an assumed volume for each oxide, which the added thickness mostly repeats.", "zero_of_the_shifts": "The blank only adds HfO₂ to HfO₂, which should shift nothing, yet its vacuum step lies 0.26 ± 0.05 V from that of the stack with no layer, for an unknown cause. So the zero of these shifts is unsure by about that much, and those from the blank were mostly more negative than the measured ones.", "threshold_shift_of_all_cells_V": {"mean": -0.42, "standard_error": 0.111, "cells": 114, "mean_from_the_stack_with_no_layer": -0.139}, "r2SCAN": {"vacuum_step_hafnia_less_silica_eV": -1.151, "slab_gap_eV": 4.437, "highest_filled_state_shares": {"O": 0.96, "Si": 0.0, "Hf": 0.02, "P": 0.01, "Y": 0.01}, "lowest_empty_state_shares": {"O": 0.4, "Si": 0.0, "Hf": 0.6, "P": 0.0, "Y": 0.0}, "threshold_shift_V": -0.509, "largest_force_left_eV_per_angstrom": 0.119, "dopants": {"P": {"effective_coordination_number": 3.92, "oxygen_bond_angstrom": 1.544, "share_of_its_oxygens_on_Si": 0.13, "share_of_its_oxygens_on_Hf": 0.7}, "Y": {"effective_coordination_number": 5.29, "oxygen_bond_angstrom": 2.227, "share_of_its_oxygens_on_Si": 0.09, "share_of_its_oxygens_on_Hf": 0.64}}, "strongest_Bragg_peak_of_the_outermost": {"Hf": 1.0, "Si": 0.59}, "fewest_bonds_to_cut_to_part_the_films": 2, "Si_O_Si_bridges": 46, "oxygens_on_one_Si": 4, "O_O_bonds": 0}, "structure_from_the_learned_potentials": {"cell_angstrom": [10.5, 10.5, 30.0], "elements": "O O O O O O Si O O O O Si O Si O O O O O O Si Si O O O Si O O Si Si O O Si O O O Si Si O O O Si O Si O Si O O O O O Si Si Si O O Si Si O Si O Si O Si O O O Si O O O Si O Hf Hf O O Hf O Hf Hf O O Hf O O Hf O O O O O Hf Hf Hf O O O O O O Hf O Hf O O O Hf O Hf O Hf Hf Hf O O Hf O O O O O O Hf O O O O O O O O Hf O O O Hf Hf O O Hf Hf O O P P O P O O O O O O O O O P O Y O O P O O P O O O Y", "tags": "01110010100100101010101110010100001011001011010001100111001001001101110112221122112222222111111122212222122211122111112121111222112112212122211111111111111111111111111111", "positions_angstrom": [[5.513, 0.102, 5.498], [9.8, 0.741, 9.91], [5.954, 5.328, 17.738], [6.282, 7.084, 10.215], [1.048, 9.253, 6.261], [4.401, 6.578, 8.386], [4.328, 3.665, 9.599], [0.268, 1.223, 5.457], [6.979, 2.836, 12.061], [9.171, 1.807, 7.443], [7.974, 6.078, 5.329], [5.343, 2.441, 12.057], [6.774, 4.021, 6.307], [9.333, 6.546, 8.07], [7.849, 0.52, 12.297], [2.059, 8.61, 8.575], [9.744, 8.509, 11.446], [5.366, 3.629, 8.388], [9.37, 6.554, 9.695], [2.837, 3.448, 8.948], [5.115, 7.686, 9.295], [8.251, 4.642, 6.107], [4.37, 4.949, 10.603], [8.01, 6.653, 12.037], [4.651, 3.676, 12.862], [6.03, 10.327, 8.512], [4.247, 4.987, 6.344], [6.382, 0.043, 10.095], [10.263, 1.562, 8.595], [2.406, 8.244, 10.118], [8.074, 7.434, 7.516], [4.642, 2.486, 6.089], [9.298, 1.867, 5.823], [9.106, 3.44, 5.385], [0.163, 0.208, 12.483], [2.879, 0.58, 5.997], [6.426, 10.358, 11.721], [1.592, 5.756, 11.571], [4.71, 0.629, 7.971], [7.489, 8.835, 5.402], [5.332, 0.853, 12.435], [4.408, 0.924, 6.381], [1.952, 6.705, 10.315], [0.027, 1.243, 11.289], [7.22, 0.104, 7.458], [4.329, 5.17, 12.231], [5.75, 8.758, 8.275], [9.016, 5.047, 7.496], [2.831, 7.26, 6.441], [1.484, 1.805, 10.841], [1.764, 9.085, 11.329], [1.318, 0.357, 6.377], [1.547, 7.996, 7.168], [1.555, 3.164, 9.914], [2.845, 5.735, 12.628], [1.459, 4.264, 11.045], [7.268, 7.373, 6.082], [4.265, 6.544, 6.764], [6.374, 8.816, 12.188], [5.257, 3.793, 6.776], [1.049, 0.831, 7.914], [6.515, 7.221, 11.808], [5.643, 7.14, 6.122], [7.098, 10.354, 5.846], [4.736, 2.432, 10.565], [4.02, 8.383, 10.273], [0.276, 7.023, 7.45], [0.472, 9.112, 12.358], [5.444, 6.293, 12.603], [0.227, 3.069, 9.016], [8.124, 0.929, 5.185], [9.419, 6.938, 11.277], [9.45, 7.454, 20.983], [0.466, 1.931, 24.385], [0.466, 7.186, 24.383], [5.719, 3.084, 24.806], [4.664, 3.426, 16.687], [5.69, 8.846, 19.018], [9.22, 8.336, 24.808], [9.217, 9.771, 23.279], [0.413, 6.09, 20.816], [4.009, 7.445, 18.801], [2.211, 8.334, 24.809], [7.466, 7.187, 24.388], [7.466, 0.682, 22.798], [3.966, 0.682, 22.796], [2.216, 4.52, 23.286], [5.717, 8.335, 24.815], [9.217, 5.893, 24.756], [5.867, 9.933, 21.182], [3.874, 9.657, 19.781], [1.774, 9.77, 21.054], [5.123, 1.406, 17.105], [7.846, 2.551, 16.168], [7.84, 6.418, 20.78], [6.915, 2.632, 17.886], [7.47, 3.408, 22.991], [3.966, 5.933, 22.801], [0.469, 5.925, 22.803], [5.712, 8.377, 17.122], [0.468, 3.399, 22.994], [3.966, 7.184, 24.387], [5.713, 0.644, 24.753], [2.215, 9.769, 23.278], [0.102, 6.138, 12.073], [0.466, 8.649, 22.985], [2.219, 5.892, 24.757], [5.718, 4.524, 23.282], [3.785, 4.818, 19.387], [4.224, 6.287, 20.619], [2.02, 7.933, 17.32], [5.716, 9.772, 23.284], [9.22, 4.522, 23.285], [0.476, 0.658, 20.658], [8.401, 2.292, 14.092], [2.214, 7.155, 20.607], [4.046, 7.504, 16.672], [1.863, 4.535, 21.093], [2.214, 3.081, 24.814], [0.379, 5.887, 18.79], [3.967, 3.407, 22.997], [3.584, 10.317, 17.39], [6.01, 7.35, 20.409], [4.287, 0.932, 20.602], [7.944, 9.056, 19.235], [9.215, 0.641, 24.752], [3.967, 8.655, 22.998], [0.466, 0.675, 22.8], [5.788, 4.959, 21.144], [6.019, 2.064, 20.845], [7.465, 5.934, 22.804], [9.198, 10.464, 21.275], [2.359, 3.393, 19.476], [9.217, 3.083, 24.811], [5.714, 5.893, 24.756], [4.053, 2.245, 18.995], [7.467, 1.938, 24.381], [2.258, 8.622, 19.256], [7.466, 8.656, 22.997], [2.215, 0.639, 24.75], [3.965, 1.934, 24.382], [7.367, 0.593, 20.548], [2.312, 1.779, 20.708], [6.757, 4.24, 15.594], [9.105, 9.828, 18.505], [9.599, 5.817, 17.938], [3.895, 1.003, 15.367], [3.096, 10.312, 15.891], [8.352, 6.092, 18.77], [9.746, 6.578, 16.666], [8.773, 0.778, 18.912], [1.588, 10.394, 15.805], [5.922, 0.373, 18.832], [6.622, 1.114, 15.864], [9.452, 2.391, 11.857], [4.624, 5.776, 15.722], [0.578, 8.445, 13.784], [0.047, 2.992, 17.78], [3.56, 8.924, 15.302], [5.756, 3.733, 19.308], [9.875, 2.075, 16.791], [0.108, 9.635, 19.093], [8.171, 2.017, 12.652], [9.49, 4.217, 17.655], [9.205, 9.501, 17.041], [5.518, 4.697, 16.42], [0.21, 2.501, 19.263], [9.2, 4.863, 21.146], [1.466, 3.499, 17.535], [0.38, 8.53, 15.917]]}, "structure_after_r2SCAN": {"cell_angstrom": [10.5, 10.5, 30.0], "elements": "O O O O O O Si O O O O Si O Si O O O O O O Si Si O O O Si O O Si Si O O Si O O O Si Si O O O Si O Si O Si O O O O O Si Si Si O O Si Si O Si O Si O Si O O O Si O O O Si O Hf Hf O O Hf O Hf Hf O O Hf O O Hf O O O O O Hf Hf Hf O O O O O O Hf O Hf O O O Hf O Hf O Hf Hf Hf O O Hf O O O O O O Hf O O O O O O O O Hf O O O Hf Hf O O Hf Hf O O P P O P O O O O O O O O O P O Y O O P O O P O O O Y", "tags": "01110010100100101010101110010100001011001011010001100111001001001101110112221122112222222111111122212222122211122111112121111222112112212122211111111111111111111111111111", "positions_angstrom": [[5.513, 0.102, 5.498], [9.816, 0.707, 9.89], [5.629, 5.562, 17.316], [6.322, 7.09, 10.189], [1.048, 9.253, 6.261], [4.401, 6.578, 8.386], [4.323, 3.67, 9.598], [0.268, 1.223, 5.457], [7.002, 2.852, 11.943], [9.171, 1.807, 7.443], [7.974, 6.078, 5.329], [5.364, 2.457, 12.026], [6.774, 4.021, 6.307], [9.333, 6.546, 8.07], [7.885, 0.55, 12.254], [2.059, 8.61, 8.575], [9.797, 8.496, 11.367], [5.366, 3.629, 8.388], [9.372, 6.521, 9.685], [2.837, 3.448, 8.948], [5.133, 7.678, 9.294], [8.251, 4.642, 6.107], [4.379, 4.952, 10.6], [8.042, 6.681, 12.035], [4.701, 3.692, 12.852], [6.03, 10.327, 8.512], [4.247, 4.987, 6.344], [6.392, 0.063, 10.085], [10.263, 1.562, 8.595], [2.43, 8.243, 10.111], [8.074, 7.434, 7.516], [4.642, 2.486, 6.089], [9.298, 1.867, 5.823], [9.106, 3.44, 5.385], [0.156, 0.195, 12.462], [2.879, 0.58, 5.997], [6.453, 10.379, 11.708], [1.607, 5.746, 11.569], [4.71, 0.629, 7.971], [7.489, 8.835, 5.402], [5.374, 0.88, 12.435], [4.408, 0.924, 6.381], [1.953, 6.714, 10.323], [0.051, 1.222, 11.26], [7.22, 0.104, 7.458], [4.353, 5.187, 12.232], [5.75, 8.758, 8.275], [9.016, 5.047, 7.496], [2.831, 7.26, 6.441], [1.506, 1.786, 10.82], [1.8, 9.133, 11.288], [1.318, 0.357, 6.377], [1.547, 7.996, 7.168], [1.563, 3.155, 9.916], [2.861, 5.731, 12.617], [1.493, 4.253, 11.045], [7.268, 7.373, 6.082], [4.265, 6.544, 6.764], [6.415, 8.838, 12.162], [5.257, 3.793, 6.776], [1.049, 0.831, 7.914], [6.55, 7.241, 11.785], [5.643, 7.14, 6.122], [7.098, 10.354, 5.846], [4.715, 2.429, 10.557], [4.042, 8.366, 10.274], [0.276, 7.023, 7.45], [0.502, 9.11, 12.298], [5.468, 6.319, 12.554], [0.226, 3.063, 9.026], [8.124, 0.929, 5.185], [9.445, 6.926, 11.26], [9.495, 7.64, 20.669], [0.536, 2.174, 24.164], [0.537, 7.429, 24.162], [5.789, 3.327, 24.586], [4.635, 3.484, 16.257], [5.774, 9.01, 18.822], [9.29, 8.578, 24.587], [9.287, 10.014, 23.058], [0.492, 6.326, 20.588], [4.114, 7.62, 18.631], [2.282, 8.576, 24.588], [7.536, 7.43, 24.167], [7.536, 0.924, 22.578], [4.036, 0.924, 22.576], [2.287, 4.763, 23.065], [5.787, 8.578, 24.595], [9.287, 6.136, 24.536], [5.995, 10.178, 20.969], [4.006, 9.77, 19.729], [1.843, 9.982, 20.809], [5.116, 1.544, 16.922], [7.893, 2.659, 16.017], [7.882, 6.588, 20.583], [6.857, 2.843, 17.663], [7.54, 3.651, 22.771], [4.037, 6.176, 22.58], [0.54, 6.167, 22.583], [5.758, 8.493, 16.927], [0.538, 3.641, 22.773], [4.036, 7.427, 24.167], [5.784, 0.886, 24.532], [2.286, 10.012, 23.057], [0.106, 6.101, 12.056], [0.536, 8.891, 22.764], [2.289, 6.134, 24.537], [5.788, 4.767, 23.061], [3.816, 5.021, 19.197], [4.248, 6.507, 20.429], [2.072, 7.853, 17.182], [5.786, 10.015, 23.063], [9.29, 4.765, 23.064], [0.56, 0.857, 20.447], [8.432, 2.383, 13.978], [2.251, 7.375, 20.327], [4.198, 7.401, 16.558], [1.92, 4.746, 20.872], [2.285, 3.323, 24.594], [0.261, 5.836, 18.627], [4.037, 3.65, 22.776], [3.365, 10.271, 17.407], [6.059, 7.547, 20.246], [4.36, 1.131, 20.361], [7.992, 9.204, 19.006], [9.286, 0.884, 24.531], [4.037, 8.898, 22.778], [0.536, 0.917, 22.579], [5.846, 5.171, 20.924], [6.065, 2.304, 20.568], [7.536, 6.177, 22.583], [9.257, 10.722, 21.022], [2.392, 3.601, 19.249], [9.287, 3.326, 24.59], [5.785, 6.136, 24.535], [4.091, 2.46, 18.724], [7.537, 2.18, 24.16], [2.387, 8.884, 18.953], [7.536, 8.898, 22.776], [2.285, 0.882, 24.529], [4.036, 2.176, 24.161], [7.431, 0.844, 20.301], [2.39, 2.003, 20.477], [6.799, 4.347, 15.371], [9.139, 9.981, 18.253], [9.49, 5.772, 17.772], [3.865, 0.918, 15.364], [3.044, 10.221, 15.85], [8.204, 5.969, 18.584], [9.624, 6.582, 16.531], [8.706, 0.932, 18.549], [1.554, 10.31, 15.644], [5.903, 0.547, 18.61], [6.643, 1.244, 15.718], [9.485, 2.408, 11.763], [4.603, 5.808, 15.197], [0.626, 8.37, 13.681], [0.104, 3.042, 17.513], [3.602, 8.885, 15.272], [5.793, 4.001, 19.068], [9.986, 2.115, 16.506], [0.135, 9.861, 18.857], [8.198, 2.057, 12.55], [9.447, 4.194, 17.395], [9.26, 9.549, 16.82], [5.444, 4.77, 15.995], [0.255, 2.572, 18.999], [9.268, 5.07, 20.97], [1.487, 3.639, 17.286], [0.396, 8.416, 15.8]]}, "notes_on_the_results": {"note": "This is one small cell. Its step scatters from cell to cell by 0.6 to 1.2 V, depending on the layer, so only the mean of many is a prediction. A state's shares are as the DFT code divides it among the atoms, and another division would give other shares. In 26 of the 114 cells in the mean, cutting 3 bonds or fewer would part the two films. The other 88 have a mean shift of −0.44 ± 0.13 V."}, "run_times": ["melt and quench of 2 cells with the learned potential PET-MAD, 64 runs (170 atoms): 2,610 to 5,539 s each on 4 vCPUs (AMD EPYC, Intel Xeon).", "r²SCAN relaxation, 128 runs (170 atoms): 126 to 662 s each on 16 vCPUs (AMD EPYC, Intel Xeon).", "HSE06 single point, 3 runs (170 atoms): 481 to 887 s each on 16 vCPUs (AMD EPYC, Intel Xeon)."]}